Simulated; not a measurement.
{"formula": "V3PdAu", "space_group": "I4mm", "property": "Mössbauer parameters", "of": {"nucleus": "197Au"}, "method": {"name": "r²SCAN", "program": "dft", "known_error": "Those of linear gold(I) were 11 to 38% too small, and those of square-planar gold(III) up to 1.9 mm/s off, most of all where the measured one is near zero. These runs use the DFT code's usual PAW data, as the ground state did."}, "notes": ["The hyperfine field rests on the calculated magnetic order, leaves out its orbital and dipolar parts, which can be as large, and isn't given as a value. It has hardly been tested at this nucleus, and may be several times off.", "Spin–orbit coupling is left out, which can move the gradients at and beside Au. In our tests it moved some heavy elements' by next to nothing, and Bi's in Bi₂Se₃ by over half.", "The gradients are those of the magnetic state, whose order, uneven filling of the orbitals or slight distortion can give a site a gradient or an asymmetry that the structure's symmetry forbids.", "The line was fitted to shifts from −1.47 to +2.45 mm/s, so one outside that range may be further off."], "caution": "The crystal's structure or ground state is in some doubt; see the notes after the results.", "values": {"sites": {"Au": {"isomer_shift_mm_per_s": null, "quadrupole_splitting_mm_per_s": -1.3, "Vzz_1e21_V_per_m2": -12.3, "asymmetry": 0.0, "Vzz_axis": "along c (towards a neighbouring V)", "contact_hyperfine_field_T": null}}}, "structure": {"cell": {"a": 3.056, "c": 15.635}, "sites": [["V", "2a", 0, 0, 0], ["V", "2a", 0, 0, 0.1799], ["V", "2a", 0, 0, 0.5888], ["Pd", "2a", 0, 0, 0.775], ["Au", "2a", 0, 0, 0.3945]], "relaxed_in": "r²SCAN", "starting_structure": "a calculated one from the Open Quantum Materials Database"}, "ground_state": {"method": "r²SCAN", "program": "dft", "energy_above_hull_meV_per_atom": 0, "magnetic_order": "antiferromagnetic"}, "notes_on_the_results": {"notes": ["The parameters are for atoms at rest. Velocities are for the γ ray of 77.3 keV. The splitting has the sign of eQVzz, for the ground level's tabulated quadrupole moment Q of +547 mb (Stone, IAEA, INDC(NDS)-0833, 2021).", "At Au the isomer shift comes out as +3.47 mm/s.", "At Au the calculation gives a contact hyperfine field of size 2.8 T.", "By Löwdin's projections in the DFT code, Au's d orbitals hold 9.64 electrons, and dxy + dx²−y² − (dxz + dyz)/2 − dz² is +0.02, with z along the axis of Vzz. These counts move charge from anions to cations, so they compare only between sites with like neighbours, and to about 0.03 electron. A positive imbalance makes Vzz more positive, but uneven p orbitals, which aren't counted, often outweigh it.", "The isomer shift is against a source in Pt, from the density at the nucleus by a straight line that is fitted to the measured shifts of 12 sites. It misses those by nearly a fifth of their range, so the shift isn't given as a value.", "The remaining notes are on the crystal's structure and ground state.", "Only some starts reach its moments, and DFT often gives such a metal moments that the real one lacks, so this one's may not be real."]}, "run_times": {"this_property": ["r²SCAN single point with electric field gradients (10 atoms, 2,880 k-points, spin-polarised): 77 s on 16 vCPUs (Intel Xeon).", "r²SCAN single point with electric field gradients on a coarser k-mesh as a check (10 atoms, 1,350 k-points, spin-polarised): 2.0 min on 16 vCPUs (Intel Xeon).", "r²SCAN single point (10 atoms, 576 k-points, spin-polarised): 51 s on 16 vCPUs (AMD EPYC).", "Together these used 66 vCPU-minutes."]}}